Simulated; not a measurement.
{"formula": "La8NiRh5", "space_group": "I-4", "property": "Bader charges", "method": {"name": "r²SCAN, with Bader's analysis of the density", "program": "our DFT code", "known_error": "In our tests on over 100 crystals, our DFT code's and VASP's mean charges of an element differed by 0.01 e in the median, and by about 0.3 e at most, in perchlorates, where our DFT code's match a calculation with all the electrons."}, "notes": ["A Bader charge is not an oxidation state: in a salt it's usually smaller, and in an alloy it also counts how the atoms share the space.", "Our own script averages the atoms' charges, and gives any maximum of the density on a bond between two like atoms of a non-metal or metalloid to those atoms.", "Electrons between the atoms, as in an electride, count as an atom's unless the density has a maximum there."], "values": {"mean_charges_e": {"La": 1.21, "Ni": -1.38, "Rh": -1.67}, "mean_basin_volumes_Å3": {"La": 23.7, "Ni": 25.8, "Rh": 29.3}}, "structure": {"cell": {"a": 8.971, "c": 8.99}, "sites": [["La", "8g", 0.0533, 0.1973, 0.3229], ["La", "8g", 0.0544, 0.3031, 0.9279], ["Ni", "2a", 0, 0, 0], ["Rh", "2c", 0, 0.5, 0.25], ["Rh", "8g", 0.1284, 0.2524, 0.6243]], "relaxed_in": "r²SCAN", "starting_structure": "a calculated one from the Alexandria database"}, "ground_state": {"method": "r²SCAN", "program": "our DFT code", "energy_above_hull_meV_per_atom": 1, "magnetic_order": "none"}, "run_times": {"this_property": ["Our DFT code, r²SCAN single point with Bader charges (14 atoms, 256 k-points): 26 s on 16 vCPUs (AMD EPYC)."]}}